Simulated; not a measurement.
{"step": "C6H6* → cyclo[CCHCHCHCHCH]* + H*", "abbreviations": {"C6H6": "benzene, C6H6"}, "face": "β-Mo₂N(001)", "about": "Part of a network of reactions for the thermal atomic layer deposition of Mo2N on itself. The slab was cut from the crystal at rev-vdW-DF2's lattice (a = 4.244, c = 7.987 Å), and is 10.3 Å thick, with its lowest 67% of atoms held and Mo and N outermost. In rev-vdW-DF2 it had the lowest surface energy of 12 endings with the film's own formula, of 8 low-index faces that aren't polar, each in its smallest cell. In rev-vdW-DF2's tests of this slab with Cl, CO and an adatom, a finer k-mesh than the energies' moved an energy of adsorption by up to 0.03 eV (1.3%), a wider cell (where the site was the same) by 0.01 eV (0.4%), and more held layers by 0.01 eV (0.6%), where the percentages are of those energies' mean size. In rev-vdW-DF2 3.5% of the bulk crystal's phonon modes are imaginary, down to 125i cm⁻¹, so it may distort, though this slab didn't. By that functional's static energies this ending would take up more N wherever the film is stable, so a lone fragment here binds to a face that would probably be partly covered. Vibrations are taken on a rigid slab, so by the reduced mass the stretch of a bond to one of its N, other than H's, can be a quarter or more too low. The film is taken to be this form of the crystal, though it may grow in another, or be amorphous.", "method": "Plane-wave PAW DFT in our DFT code. rev-vdW-DF2 made the structures and vibrations, from starts that learned potentials proposed, and r²SCAN+rVV10, optB88-vdW and RPBE are single points on those structures. optB88-vdW is close kin to rev-vdW-DF2, so their agreement shows little, and RPBE has no dispersion, so it binds large fragments too weakly. A star marks what is adsorbed. Each fragment is alone in its cell on a clean face, where a film that grows is crowded and rough. Energies are electronic, with no zero-point energy unless they say so. The slab is Mo72N36, with its lowest 72 atoms held, in a cell of 1.08 nm² by 27.5 Å, with a dipole correction. Its k-mesh is 2×2 shifted for structures and 3×3 shifted for energies, which are extrapolated from a Gaussian smearing of 0.2 eV. Each energy had a search for lower electronic states. rev-vdW-DF2's also tested for a magnet, and the other methods have spin only where it found one. Wavenumbers are with the slab held still, so by the reduced mass the stretch of a bond to one of its atoms is too low, by up to about half where that atom is much the lighter. Reactants and products are each at their lowest found, and apart, from runs that aren't among those timed here. Free molecules and solids were relaxed in rev-vdW-DF2 too, in cells and meshes of their own, and each method has one cutoff for them and the slab. Atoms count as bonded within 1.22 times the sum of their covalent radii plus 0.1 Å, and hollows of different stacking aren't told apart.", "search": "The learned potential PET-MAD began 18 scans and 40 guesses with the bonds half made, and refined the lowest, which it also tried at 24 other places. Another learned potential climbed from 32 copies of the lowest tops. DFT tried 1 of the lowest paths, and a lower one may exist. Moves between sites and conformers are taken to be faster than the step. One calculator jumped between all these structures, which is the likely cause of any warning on its trajectory's energy.", "known_errors": ["Against 15 barriers of small molecules on Ru, Rh, Ir and NiAl, derived from measurements (three are those of functionals that match molecular beams, one of them RPBE), the mean absolute error was 0.41 eV (46% of the mean size) in rev-vdW-DF2, 0.50 (55%) in r²SCAN+rVV10, 0.35 (39%) in optB88-vdW and 0.16 (18%) in RPBE. On average rev-vdW-DF2 put the 7 from the gas 0.56 eV (77%) too low, the 5 splittings on the surface 0.29 eV (31%) too low and the 3 recombinations 0.28 eV (22%) too high. In rev-vdW-DF2, 29 differences between them of over 0.2 eV (0.87 on average) were 58% off, and 86% had the right sign. So rev-vdW-DF2 missed our pass mark (0.2 eV and 25%, with differences under 50% off and 85% right in sign). RPBE met it. Trends between faces are barely tested. No measured case had a halogen, a precursor or a large ligand, or was on Mo or a silicide.", "A random 162 steps were searched again on PET-MAD alone, about three times as hard and from another seed. In rev-vdW-DF2 its top was over 0.1 eV lower (about 14% of a typical barrier) in 24, and that much higher in 11. Only 10 of the lower ones were converged saddles that lead to the products, and those were at most 0.5 eV lower.", "As a test of the program alone, VASP made r²SCAN+rVV10 single points on the same structures for 1099 steps of smaller fragments without spin. Its barriers differed from our DFT code's by a mean 0.004 eV (0.6% of their mean size), and by at most 0.03."], "outcome": "The top is a saddle that was converged on DFT's forces, with a negative curvature along its mode. DFT relaxations from its two sides gave the structures before and after it. Those could stop at 0.05 eV/Å, so either may be a shelf and no true minimum.", "top_above_the_reactants_eV": {"rev-vdW-DF2": 1.15, "r²SCAN+rVV10": 1.28, "optB88-vdW": 1.22, "RPBE": 1.17, "range": "0.13 eV, 11% of their mean size (0.13 eV without RPBE)"}, "top_above_the_free_molecule_eV": {"rev-vdW-DF2": -1.4, "r²SCAN+rVV10": -1.58, "optB88-vdW": -1.27, "RPBE": 0.27, "range": "1.85 eV, 164% of their mean size (0.31 eV without RPBE)", "signs": "differ, but only by RPBE's"}, "reaction_energy_eV": {"rev-vdW-DF2": 0.46, "r²SCAN+rVV10": 0.57, "optB88-vdW": 0.56, "RPBE": 0.52, "range": "0.11 eV, 21% of their mean size (0.11 eV without RPBE)", "signs": "agree"}, "rates": {"about": "By transition-state theory, at kT/h over the highest in free energy of the top and the two sides, with no tunnelling, diffusion or count of equivalent paths. Where two fragments meet, a constant is per site, and is to be multiplied by both coverages. The adsorbate's atoms vibrate harmonically on a rigid slab, with imaginary modes and those under 50 cm⁻¹ raised to that, which understates the entropy of what is loosely bound.", "°C": [200, 300, 400], "forward": {"rev-vdW-DF2_zero_point_change_to_the_top_eV": -0.15, "rev-vdW-DF2_prefactor_over_the_top_at_300_°C_per_s": "6.0e+12", "log10_rate_constant_per_s": {"rev-vdW-DF2": [2.1, 4.0, 5.3], "r²SCAN+rVV10": [0.7, 2.8, 4.4], "optB88-vdW": [1.4, 3.4, 4.8], "RPBE": [1.8, 3.8, 5.2], "range": [1.4, 1.2, 0.9], "range_without_RPBE": [1.4, 1.2, 0.9]}}, "backward": {"rev-vdW-DF2_zero_point_change_to_the_top_eV": 0.02, "rev-vdW-DF2_prefactor_over_the_top_at_300_°C_per_s": "7.2e+12", "log10_rate_constant_per_s": {"rev-vdW-DF2": [5.3, 6.6, 7.6], "r²SCAN+rVV10": [5.0, 6.4, 7.4], "optB88-vdW": [5.6, 6.9, 7.8], "RPBE": [5.7, 7.0, 7.9], "range": [0.7, 0.6, 0.5], "range_without_RPBE": [0.6, 0.5, 0.4]}}, "from_the_gas": {"about": "Of an ideal gas that is trapped at every collision, and then either leaves or takes this step, on 15 sites a nm².", "collisions_per_site_and_s_at_10_Pa": [9100.0, 8300.0, 7700.0], "log10_chance_per_collision": {"rev-vdW-DF2": [0.0, 0.0, 0.0], "r²SCAN+rVV10": [0.0, 0.0, 0.0], "optB88-vdW": [0.0, 0.0, 0.0], "RPBE": [-5.7, -5.4, -5.1], "range": [5.7, 5.4, 5.1], "range_without_RPBE": [0.0, 0.0, 0.0]}}}, "in_rev-vdW-DF2": {"apart": {"C6H6*": "C to 1 Mo (×6)", "cyclo[CCHCHCHCHCH]*": "C to 2 Mo (×2); H to 1 Mo; C to 1 Mo (×2)", "H*": "H to 4 Mo"}, "along_the_path": {"before": {"eV_against_the_top_on_the_structures_mesh": -0.5, "parting_C11–H12_Å": 1.15, "bonded": "C to 2 Mo (×2); H to 1 Mo (×2); C to 1 Mo (×2)"}, "top": {"eV_against_the_top_on_the_structures_mesh": 0.0, "parting_C11–H12_Å": 1.72, "bonded": "C to 2 Mo (×2); H to 1 Mo (×2); C to 1 Mo (×2)"}, "after": {"eV_against_the_top_on_the_structures_mesh": -0.55, "parting_C11–H12_Å": 3.82, "bonded": "C to 2 Mo (×2); H to 1 Mo; C to 1 Mo (×2); H to 4 Mo"}}, "at_the_top": {"bonds_to_the_slab_Å": {"C1–Mo(s)": [2.32, 2.33], "H2–Mo(s)": [2.02], "C3–Mo(s)": [2.35], "C9–Mo(s)": [2.37], "C11–Mo(s)": [2.22, 2.27], "H12–Mo(s)": [1.75]}, "own_bonds_Å": {"C1–H2": 1.16, "C1–C3": 1.45, "C3–C5": 1.43, "C5–C7": 1.37, "C7–C9": 1.44, "C1–C11": 1.47, "C9–C11": 1.43}, "bader_charge_e": -1.04, "bader_charges_e": {"C1": -0.26, "C3": -0.16, "C5": -0.02, "C7": -0.02, "C9": -0.16, "C11": -0.32}, "work_function_eV": {"clean": 4.15, "with_it": 4.03}, "d_band_centre_of_the_bonded_atoms_when_clean_eV": -0.3, "largest_move_of_a_slab_atom_Å": 0.16, "wavenumbers_cm-1": "714i 129 140 218 232 271 314 440 482 572 580 634 651 698 774 792 890 911 928 949 1000 1054 1141 1163 1197 1282 1342 1351 1428 1515 1688 2304 3049 3059 3073 3089", "structure_Å": "C1 0.00 0.00 1.45; H2 0.51 -1.01 1.72; C3 0.67 1.11 2.10; H4 1.73 0.99 2.36; C5 -0.11 2.05 2.86; H6 0.41 2.82 3.43; C7 -1.48 1.97 2.88; H8 -2.06 2.67 3.49; C9 -2.18 0.99 2.10; H10 -3.25 0.85 2.28; C11 -1.46 0.01 1.35; H12 -2.31 -1.48 1.55; Mo(s) 0.72 1.45 -0.23; Mo(s) 0.71 -1.40 -0.25; Mo(s) -2.17 1.48 -0.22; Mo(s) -2.22 -1.39 -0.20"}}, "notes": ["No barrier was sought between the gas and its adsorbed state."], "run_times": ["a search for a fragment's poses with the learned potential PET-MAD (120 atoms): 1,182 s on 16 vCPUs (Intel Xeon).", "a search for a step's saddles with the learned potential PET-MAD (120 atoms): 1,004 s on 16 vCPUs (Intel Xeon).", "rev-vdW-DF2 search for a saddle and its ends in our DFT code, with the learned potential PET-MAD choosing the steps (120 atoms): 486 s on 16 vCPUs (AMD EPYC).", "rev-vdW-DF2 relaxation of a slab in our DFT code (108 atoms): 56 s on 16 vCPUs (AMD EPYC).", "rev-vdW-DF2 single point on a slab in our DFT code, with a search for lower electronic states, 3 runs (108 to 120 atoms): 31 to 1,487 s each on 16 vCPUs (AMD EPYC, Intel Xeon).", "r²SCAN+rVV10 single point on a slab in our DFT code, with a search for lower electronic states, 2 runs (108 to 120 atoms): 227 to 659 s each on 16 vCPUs (AMD EPYC, Intel Xeon).", "optB88-vdW single point on a slab in our DFT code, with a search for lower electronic states, 2 runs (108 to 120 atoms): 95 to 144 s each on 16 vCPUs (Intel Xeon).", "RPBE single point on a slab in our DFT code, with a search for lower electronic states, 2 runs (108 to 120 atoms): 122 to 178 s each on 16 vCPUs (Intel Xeon).", "searches for saddles and their ends with a learned potential, and not DFT (120 atoms): 18 s on one shared H100.", "rev-vdW-DF2 force constants of an adsorbate by finite differences in our DFT code, 2 runs (120 atoms): 823 to 869 s each on 16 vCPUs (AMD EPYC)."]}